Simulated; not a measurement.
{"formula": "Pd3Pt4In", "space_group": "C2/m", "property": "optical response and colour of a metal", "method": {"name": "r²SCAN", "program": "dft", "known_error": "In our tests on 21 metals, its reflectance near 633 nm missed the measured one by 4 percentage points in the median, but by 19 to 28 in copper, TiN and AuAl₂, and in an earlier test by 38 in VN."}, "notes": ["The spectrum is that of independent particles, without local fields or spin–orbit coupling. The free electrons' damping isn't calculated, but taken as 0.1 eV. The transitions between bands are smeared by 0.1 eV, and their lifetimes, which would smooth peaks and dips, are left out.", "A reflectance is a flat surface's at normal incidence, and the colour is that of its mirror reflection in daylight. They and ε are means over polarisations. The film is free-standing and has that mean ε, and the sunlight is AM1.5G. The sphere is far smaller than the wavelength, and a value for a range is a mean over photon energy.", "The lowest plasmon is taken as the first energy at which ε₁ rises through zero with an ε₂ under 2, or under 5 if that zero is sharp. The strongest peak of energy loss can lie far higher. Over 8 eV ε₁ often grazes zero, so the plasmon can be many eV wide, and another zero could have counted. Its energy hasn't been tested against measurement."], "caution": "The crystal's structure or ground state is in some doubt; see the notes after the results.", "structure": {"cell": {"a": 8.967, "b": 3.937, "c": 7.858, "beta": 115.9}, "sites": [["Pd", "2a", 0, 0, 0], ["Pd", "4i", 0.499, 0, 0.7503], ["Pt", "4i", 0.248, 0, 0.3698], ["Pt", "4i", 0.2519, 0, 0.8785], ["In", "2c", 0, 0, 0.5]], "relaxed_in": "r²SCAN", "starting_structure": "a calculated one from the Alexandria database"}, "values": {"unscreened_plasma_energy_of_free_electrons_eV": 4.58, "least_unscreened_plasma_energy_over_polarisations_eV": 4.12, "polarisation_of_plasmon_and_onset": "in the direction in which the crystal conducts best", "lowest_plasmon_eV": 23.77, "interband_onset_eV": null, "reflectance_percent": {"450 nm": 63, "550 nm": 69, "633 nm": 72, "650 nm": 72}, "permittivity_at_633_nm": {"ε1": -16, "ε2": 21}, "interband_ε2": {"0.5 eV": 136, "0.75 eV": 69, "1 eV": 48, "1.25 eV": 37, "1.5 eV": 30, "2 eV": 20, "3 eV": 10, "5 eV": 4.9}, "plasmonic_quality_−ε1/ε2_at_633_nm": 0.79, "colour_CIELAB": {"L*": 86, "a*": 1, "b*": 5, "C*": 5}, "sunlight_absorbed_by_an_opaque_piece_percent": 27, "daylight_through_a_10_nm_film_percent": 23, "width_of_hyperbolic_range_eV": 0.0, "absorption_of_a_small_sphere_in_water_um2_per_um3": {"400 to 700 nm": 16, "700 to 1350 nm": 3.1}, "mean_interband_ε2_from_800_to_2500_nm": 56}, "ground_state": {"method": "r²SCAN", "program": "dft", "energy_above_hull_meV_per_atom": 26, "magnetic_order": "none"}, "notes_on_the_results": {"notes": ["The free electrons' plasma energy is 4.58 eV (5.1 along b, 4.5 at 16° from c and 4.1 at 42° from a). The plasmon is given for light polarised in the direction in which the crystal conducts best. That polarisation's ε₁ first rises through zero at 5.38 eV, but with an ε₂ of 4.4 that is too damped to count as a plasmon. With such a loss a zero counts only if its width is under a fifth of its energy, and this one's width is 4.18 eV. The lowest zero that is sharp, or has little loss, is the plasmon at 23.77 eV.", "For light polarised in the direction in which the crystal conducts best, the ε₂ of the transitions between bands is already over 1 at 0.3 eV, the lowest energy that is looked at, so no onset is given. A clear window, in which it stays under 1 just above the plasmon, is looked for only where the plasmon lies under 5 eV.", "At 633 nm, depending on the polarisation, the reflectance runs from 69 to 74%, a contrast of 6 points by the unrounded values.", "The absorption of a small sphere of it in water has no strong, clear peak between 0.5 and 5 eV, but rises to 89 μm² per μm³ by 5 eV. The sphere's plasmon needs ε₁ near −3.5 and a small ε₂.", "From 6.29 eV to 7.07 eV, ε₁ is negative for one polarisation and positive for another, and that is the widest of several such stretches. But to count as hyperbolic it has to be larger in size than ε₂ in both, and no such range is 0.05 eV wide. Within that stretch it comes nearest at 6.56 eV, where ε is −0.73 + 4.9i at 6° from c and 0.64 + 4.8i nearly perpendicular to the bc plane.", "The remaining notes are on the crystal's structure and ground state.", "Another structure of this formula, one from Alexandria in space group I4/mmm, lies 8 meV per atom below the crystal."]}, "run_times": {"this_property": ["r²SCAN single point with independent-particle optics (8 atoms, 480 k-points, 240-point k-mesh for the optics, 145 bands, k·p interpolation between the k-points): 1.8 min on 4 vCPUs (AMD EPYC)."]}}